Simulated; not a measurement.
{"formula": "EuOI", "space_group": "P4/nmm", "property": "orbital make-up of the electronic states", "method": {"name": "r²SCAN+rVV10, with Löwdin's projections of the states", "program": "our DFT code", "known_error": "In our tests on 61 crystals, our DFT code and VASP agreed within 0.05 eV on a centre and 1 point on a share nine times in ten, but another choice of orbitals often changes a share by 10 to 60% of itself, and typically moves a centre by 0.1 eV, or by 0.3 for an early metal's d and 0.7 for a metal's p."}, "notes": ["Our DFT code projects the states on free atoms' orbitals, made orthogonal by Löwdin's method, and our own script averages over energy, so counts and shares are approximate.", "A shell's centre is the mean energy of the middle 80% of its filled states, over all its element's atoms, and its marks are the means around their 10% and 90% points. Its count includes its share of the bonds, so a formally empty shell has one too.", "What a shell has below the lowest energy that is counted, as in the 2s bands of N, O and F, is left out, so its count can be short.", "Energies are from the Fermi level, and states are counted down to −12 eV. A shell may have gaps between its marks, so its centre is a mean and needn't be a level. Weight in a distant band can pull a mark far out, and the centre too.", "Densities of states are of both spins, and are converged to about 5%, except beside narrow peaks and in dips. Those at the Fermi level are averaged over about 0.1 eV, so beside a steep edge they take in its tail.", "The rest of the states lies in shells that aren't named, such as most elements' outer s, or in no orbital, as between the atoms. Most metals' empty p shells aren't projected on, so their neighbours' counts and shares take in part of that weight.", "The d shell of Eu is wide enough to take in part of the neighbours' states, so its weight in the filled states and at the Fermi level can be too high.", "These states are calculated without spin–orbit coupling, which would split Eu 4f and I 5p.", "The remaining notes are on the crystal's structure and ground state.", "r²SCAN can make the volume of a compound of divalent Eu 5% too small. It also binds trivalent Eu too weakly, by about 0.6 eV for each Eu atom beyond its usual error, in our test against measurement."], "caution": "The crystal's structure or ground state is in some doubt; see the notes after the results.", "structure": {"origin_choice": 2, "cell": {"a": 3.98, "c": 9.267}, "sites": [["Eu", "2c", 0.25, 0.25, 0.1236], ["O", "2a", 0.75, 0.25, 0], ["I", "2c", 0.25, 0.25, 0.6694]], "relaxed_in": "r²SCAN+rVV10", "starting_structure": "a measured one from the Crystallography Open Database"}, "values": {"filled_shells": {"Eu 5d": {"electrons_per_atom": 1.4, "centre_eV": -2.91, "lower_mark_eV": -7.9, "upper_mark_eV": -1.1}, "Eu 4f": {"electrons_per_atom": 6.3, "centre_eV": -1.14, "lower_mark_eV": -1.9, "upper_mark_eV": -0.5}, "O 2p": {"electrons_per_atom": 4.8, "centre_eV": -2.63, "lower_mark_eV": -3.6, "upper_mark_eV": -1.1}, "I 5p": {"electrons_per_atom": 5.2, "centre_eV": -1.43, "lower_mark_eV": -2.8, "upper_mark_eV": -0.4}}, "states_at_the_fermi_level_per_eV_per_atom": 0.68, "mean_states_per_eV_per_atom_in_ranges_from_the_fermi_level": {"−1.5 to 0 eV": 1.88, "−0.3 to 0 eV": 0.67, "0 to 0.3 eV": 0.92, "0 to 1.5 eV": 0.22}, "shares_at_the_fermi_level_percent": {"Eu 4f": 60, "I 5p": 29, "O 2p": 8, "Eu 5d": 2, "the rest": 1}, "states_at_the_fermi_level_per_eV_per_atom_of_its_element": {"Eu 5d": 0.036, "Eu 4f": 1.23, "O 2p": 0.17, "I 5p": 0.59}}, "ground_state": {"method": "r²SCAN+rVV10", "program": "our DFT code", "energy_above_hull_meV_per_atom": 0, "magnetic_order": "ferromagnetic"}, "notes_on_the_results": {"notes": ["Within 1.5 eV of the Fermi level the density of states, per eV and atom and averaged over about 0.1 eV, is highest (3.31) at the lower end of that range. Within 1.5 eV of the Fermi level it is lowest (0.000) at the upper end of that range.", "The remaining notes are on the crystal's structure and ground state.", "Its Eu has a moment of about 6 μB, which marks it as trivalent, or nearly so. The real trivalent ion has no moment in its ground state, since its orbital moment, which is left out here, cancels its spin. r²SCAN+rVV10 also puts its one empty majority-spin 4f level at or just above the Fermi level, which closes any real gap or makes it far too narrow.", "r²SCAN puts europium's filled 4f states too high, which often closes a gap, and then makes its magnetic order unreliable. In that functional the crystal's electrons nearly fill whole bands, so the real one may well be a semiconductor.", "Spin–orbit coupling takes the ground state's density of states at the Fermi level from 0.68 to 0.99 per eV per atom. So large a change may come from a sharp peak, and is then unreliable.", "r²SCAN+rVV10 can choose the wrong magnetic order in a metal."]}, "run_times": {"this_property": ["Our DFT code, r²SCAN+rVV10 single point with density of states (6 atoms, 324 k-points, 2,023-point k-mesh for the density of states, spin-polarised): 32 s on 16 vCPUs (AMD EPYC)."]}}